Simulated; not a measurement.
{"formula": "RbGaBiH", "space_group": "P3m1", "property": "relaxed structure and formation energy", "method": {"name": "r²SCAN+rVV10", "program": "our DFT code"}, "notes": ["A learned potential took the relaxation's first steps, and DFT finished it. No distortion of lower symmetry was looked for, except any that an order of spins or orbitals brings, so the crystal may be unstable against one.", "The hull is built from a list of measured and predicted phases of these elements, in the same method. Most of those were relaxed by a learned potential and then loosely by DFT, which in a few left the potential's cell as it was.", "Without spin–orbit coupling, which lowers free atoms of Tl, Pb, Bi and Po, the cohesive energy is too high.", "The formation energy leaves out zero-point energy, which matters with so much hydrogen.", "The formation energy is relative to bcc Rb, α-Ga, rhombohedral Bi and H₂ molecules.", "Our list of phases has no other structure of this formula, so none was compared.", "Without spin–orbit coupling, the gap in r²SCAN+rVV10 of a compound of Pb, Bi or Po can be far wider than the real one, as it is in PbTe and Bi₂Te₃.", "With spin–orbit coupling a gap in r²SCAN+rVV10 is usually too narrow, so it needn't be nearer the real one than the gap without."], "caution": "Some of these results are doubtful; see the notes after them.", "values": {"formation_energy_eV_per_atom": -0.346, "energy_above_hull_meV_per_atom": 0, "cohesive_energy_eV_per_atom": 2.53, "band_gap_eV": 0.12, "gap_is_direct": true, "least_direct_gap_eV": 0.12, "density_g_per_cm3": 5.6, "volume_Å3_per_atom": 27.06, "magnetic_order": "none", "formation_energy_with_spin_orbit_eV_per_atom": -0.332, "band_gap_with_spin_orbit_eV": 0.0, "states_at_fermi_level_with_spin_orbit_per_eV_per_atom": 0.005, "dimensions_of_bonding": 3, "is_polar": true, "nearest_neighbours_Å": {"Ga–H": 1.63, "Rb–H": 2.72, "Ga–Bi": 2.77}, "neighbours": {"Rb": "3 H at 2.72 Å, 3 Ga at 3.58 Å and 3 Bi at 3.79 Å [3 more Bi at 4.30 Å]", "Ga": "1 H at 1.63 Å, 3 Bi at 2.77 Å and 3 Rb at 3.58 Å", "Bi": "3 Ga at 2.77 Å and 3 Rb at 3.79 Å [3 more Rb at 4.30 Å]", "H": "1 Ga at 1.63 Å and 3 Rb at 2.72 Å [HGaRb₃ tetrahedron]"}, "lowest_mixture_of_other_formulas": [{"formula": "Rb2GaBi2", "space_group": "Pnma", "share_of_atoms": 0.375, "formation_energy_eV_per_atom": -0.439, "structure_is_by_analogy": true}, {"formula": "RbGaH4", "space_group": "Pnma", "share_of_atoms": 0.375, "formation_energy_eV_per_atom": -0.267, "structure_is_from": "the Materials Project"}, {"formula": "RbGaBi4", "space_group": "Pnma", "share_of_atoms": 0.15, "formation_energy_eV_per_atom": -0.215, "structure_is_by_analogy": true}, {"formula": "RbGa7", "space_group": "R-3m", "share_of_atoms": 0.1, "formation_energy_eV_per_atom": -0.149, "structure_is_from": "the Materials Project"}], "energy_above_that_mixture_meV_per_atom": -34}, "structure": {"cell": {"a": 4.494, "c": 6.188}, "sites": [["Rb", "1a", 0, 0, 0], ["Ga", "1b", "1/3", "2/3", 0.3976], ["Bi", "1c", "2/3", "1/3", 0.5541], ["H", "1b", "1/3", "2/3", 0.1344]], "relaxed_in": "r²SCAN+rVV10", "before_relaxation": {"source": "a calculated one from the Alexandria database", "space_group": "P3m1", "cell": {"a": 4.564, "c": 6.415}, "sites": [["Rb", "1a", 0, 0, 0], ["Ga", "1b", "1/3", "2/3", 0.3956], ["Bi", "1c", "2/3", "1/3", 0.5503], ["H", "1b", "1/3", "2/3", 0.1369]]}}, "notes_on_the_results": {"notes": ["The values with spin–orbit coupling rest on a further run, with no atom moved. All the others leave it out. In our tests on six compounds, our DFT code and VASP differed by 0.01 eV per atom on average in the coupling's effect on the formation energy. The states at the Fermi level that it has with the coupling are averaged over about 0.1 eV, and the mesh of k-points doesn't resolve so few.", "With a gap as narrow as this crystal's, r²SCAN+rVV10 can put the wrong valley lowest, as it does in Ge.", "The relaxed crystal is itself among the listed phases, one from Alexandria.", "No moments survive from a start with parallel spins.", "The band gap is direct, at A.", "With spin–orbit coupling it has no gap, as the valence and conduction bands touch."], "on_the_method": {"known_error": "On compounds with a large volume per atom in our tests, it missed measured formation enthalpies by 0.06 eV per atom and volumes by 1.7% on average. Its competing phases and elements may have used any of our builds. Put on one zero, their energies agreed within 0.13 meV per atom in nine of ten, but about one magnetic run in fifty ended in another state."}}, "run_times": {"relaxation_and_ground_state": ["The learned potential PET-MAD, first guess at the structure, which DFT may not use (4 atoms): 11 s on 4 vCPUs (AMD EPYC).", "Our DFT code, r²SCAN+rVV10 single point, 5 runs (4 atoms): from 6 s (100 k-points, spin-polarised) to 10 s (144 k-points, spin-polarised, light settings) on 4 vCPUs (Intel Xeon), summing to 37 s.", "Our DFT code, r²SCAN+rVV10 relaxation (4 atoms, 384 k-points, 6 steps): 17 s on 4 vCPUs (Intel Xeon).", "Our DFT code, r²SCAN+rVV10 single point with band energies, 2 runs (4 atoms, 240 k-points): 6 s (bands at 3 k-points) and 12 s (bands at 131 k-points) on 4 vCPUs (Intel Xeon).", "Our DFT code, r²SCAN+rVV10+SOC single point with band energies (4 atoms, 144 k-points, bands at 6 k-points): 12 s on 4 vCPUs (Intel Xeon).", "Our DFT code, r²SCAN+rVV10+SOC single point with band energies (4 atoms, 144 k-points, with a search for the band edges over many further k-points): 5 s on 16 vCPUs (AMD EPYC).", "Our DFT code, r²SCAN+rVV10+SOC single point with density of states (4 atoms, 1,690 k-points): 59 s on 16 vCPUs (Intel Xeon).", "Together these used 23 vCPU-minutes."]}}